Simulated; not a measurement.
{"formula": "AgNbBr6", "space_group": "R-3", "property": "band gap", "method": {"name": "HSE06, without phonons or spin–orbit coupling, but for the values that name the coupling", "program": "dft", "known_error": "In our tests on nine compounds of Cu with an early transition metal, HSE06 was usually too wide, by 0.3 eV on average, and in two such oxides of Ag it was within 0.25."}, "notes": ["Coordinates of k are in the reciprocal axes of the conventional cell."], "structure": {"cell": {"a": 6.553, "c": 18.089}, "sites": [["Ag", "3a", 0, 0, 0], ["Nb", "3b", 0, 0, 0.5], ["Br", "18f", 0.0188, 0.3257, 0.4201]], "relaxed_in": "r²SCAN+rVV10", "starting_structure": "a calculated one from the Alexandria database"}, "values": {"band_gap_eV": 1.84, "gap_type": "indirect", "valence_top_at": "zone-boundary point k = (0, 0.5, 1)", "conduction_bottom_at": "zone-boundary point k = (0.5, 0, 0.5)", "least_direct_gap_eV": 1.88, "least_direct_gap_at": "zone-boundary point k = (0, 0.5, 1)", "band_gap_with_spin_orbit_eV": 1.82}, "ground_state": {"method": "r²SCAN+rVV10", "program": "dft", "energy_above_hull_meV_per_atom": 16, "band_gap_eV": 1.19, "magnetic_order": "none"}, "notes_on_the_results": {"notes": ["The gap with spin–orbit coupling is HSE06's, less the 0.02 eV that the coupling takes from the gap in r²SCAN on this structure."]}, "run_times": {"this_property": ["HSE06 single point with band energies (8 atoms, 4×4×4 k-mesh, bands at 1 k-point): 31 s on 16 vCPUs (Intel Xeon).", "r²SCAN single point, 2 runs (8 atoms): 6 s (50 k-points) and 7 s (200 k-points) on 4 vCPUs (AMD EPYC).", "r²SCAN single point with band energies, 2 runs (8 atoms, 50 k-points): 7 s (bands at 63 k-points) and 9 s (bands at 74 k-points) on 4 vCPUs (AMD EPYC).", "r²SCAN+SOC single point with band energies (8 atoms, 50 k-points, with a search for the band edges over many further k-points): 8 s on 16 vCPUs (Intel Xeon).", "Together these used 12 vCPU-minutes.", "Of these, the runs added for a study of the band edges with spin–orbit coupling (methods run: r²SCAN, r²SCAN+SOC) used 4.1 vCPU-minutes.", "A calculation may also rest on runs that weren't added for it."]}}